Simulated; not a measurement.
{"formula": "Zn2V1.5P0.5O7", "space_group": "C2/m", "property": "random alloy", "of": {"alloy": "Zn2(V1-xPx)2O7", "x": 0.25}, "method": {"name": "r²SCAN on a special quasirandom cell of 110 atoms, at 0 K and without the entropy of mixing; the gap is HSE06's without spin–orbit coupling, self-consistent on one k-point, plus what a dense mesh adds in the end members, and with degenerate band edges averaged", "program": "The DFT code, and icet 4.0 for the arrangement", "known_error": "In our tests on 25 oxides of early transition metals to which it gave 2 to 4 eV, HSE06 missed the measured gap, mostly an edge of absorption, by 0.4 eV on average, and was usually too wide."}, "notes": ["In our tests two codes' mixing energies differed by up to 1.3 meV per atom, which here would be 0.04 eV in the interaction parameter.", "The distances are means over each shared site's 4 nearest atoms.", "Coordinates of k are in the reciprocal axes of the conventional cell."], "caution": "Some of these results are doubtful; see the notes after them.", "structure": {"cell": {"a": 6.843, "b": 8.315, "c": 4.892, "beta": 108.07}, "sites": [["Zn", "4g", 0, 0.3145, 0], [{"V": 0.75, "P": 0.25}, "4i", 0.2182, 0, 0.4063], ["O", "2c", 0, 0, 0.5], ["O", "4i", 0.4064, 0, 0.7206], ["O", "8j", 0.214, 0.1622, 0.2159]], "relaxed_in": "r²SCAN", "starting_structure": "one between the relaxed Zn2V2O7 and Zn2P2O7, both begun in the structure of Zn2V2O7, which is a calculated one from the Materials Project"}, "values": {"band_gap_eV": 3.82, "band_gap_with_spin_orbit_eV": 3.82, "gap_type": null, "bowing_at_this_x_eV": null, "end_members_gaps_in_this_structure_eV": {"Zn2V2O7": 3.58, "Zn2P2O7": 5.94}, "mixing_energy_meV_per_atom": -7.8, "interaction_parameter_eV_per_shared_site": -0.23, "formation_energy_eV_per_atom": -2.218, "density_g_per_cm3": 4.2, "volume_Å3_per_atom": 12.03, "volume_above_vegards_law_percent": 2.2, "mean_nearest_neighbour_distances_Å": {"V–O": 1.72, "P–O": 1.54}}, "ground_state": {"method": "r²SCAN", "program": "dft", "energy_above_hull_meV_per_atom": 12}, "notes_on_the_results": {"notes": ["The conduction bottom has only 23% of its weight near k = (0.45, 0.31, −0.29), unlike an end member's, so the gap counts as neither direct nor indirect. It may be narrower in a larger cell.", "The bowing has no value, since a band edge is unlike the end members'. Taken as they stand, the gaps would give 4.50 eV.", "That figure is of the gap from zone-boundary point k = (0, 0, 0.5) to near k = (0.45, 0.31, −0.29), which is 3.68 eV in Zn2V2O7 and 7.61 in Zn2P2O7.", "By a learned potential, Zn2V2O7 would distort in this structure and gain 10 meV per atom. Its energy and volume leave that out, while the alloy's cell was free to distort, so the mixing energy may be too low, and the departure from Vegard's law may be the distortion's.", "Among measured and predicted phases the hull is of Zn2V2O7 (C2/c), Zn3(PO4)2 (C2/c) and VO(PO4) (P4/n), and lies 20 meV per atom below the end members in this structure, from which the mixing energy is taken.", "The structure is the supercell's average, in Zn2V2O7's symmetry, and the atoms lie up to 0.54 Å from its sites. A learned potential took the relaxation's first steps, and DFT finished it.", "The formation energy is relative to hcp Zn, black P (measured enthalpies usually start from red P or else from white P, which lies higher), bcc V and O₂ molecules."]}, "run_times": {"this_property": ["r²SCAN single point, 2 runs (11 atoms): 9 s (80 k-points, spin-polarised) and 16 s (288 k-points) on 4 vCPUs (Intel Xeon).", "r²SCAN relaxation (11 atoms, 80 k-points, 7 steps): 14 s on 4 vCPUs (Intel Xeon 6975P-C).", "r²SCAN single point with band energies, 3 runs (11 atoms, 80 k-points): from 5 s (bands at 11 k-points) to 14 s (bands at 145 k-points) on 4 vCPUs (AMD EPYC), summing to 28 s.", "The learned potential PET-MAD, first guess at the structure, which DFT may not use (11 atoms): 13 s on 4 vCPUs (Intel Xeon).", "r²SCAN single point, 5 runs (11 atoms): from 10 s (80 k-points, spin-polarised) to 20 s (324 k-points) on 4 vCPUs (Intel Xeon), summing to 66 s.", "r²SCAN relaxation, 3 runs (11 atoms): from 8 s (48 k-points, 2 steps) to 19 s (75 k-points, 9 steps) on 4 vCPUs (Intel Xeon), summing to 40 s.", "r²SCAN relaxation (110 atoms, 2×2×2 k-mesh, 11 steps): 4.0 min on 16 vCPUs (Intel Xeon).", "r²SCAN single point with band energies, 2 runs: 6 s (11 atoms, 80 k-points, bands at 173 k-points) and 49 s (110 atoms, 1 k-point, bands at 7 k-points) on 16 vCPUs (Intel Xeon).", "r²SCAN single point with band energies, 3 runs (11 atoms): from 6 s (10 k-points, bands at 5 k-points) to 7 s (80 k-points, bands at 20 k-points) on 4 vCPUs (Intel Xeon), summing to 19 s.", "The learned potential PET-MAD, relaxations of the shaken end members, with the choice of their supercell (110 atoms): 3.8 min on 4 vCPUs (AMD EPYC).", "HSE06 single point with band energies, 4 runs (11 atoms, bands at 5 k-points): from 13 s to 23 s (both of those: 10 k-points) on 16 vCPUs (Intel Xeon), summing to 70 s.", "icet and the learned potential PET-MAD, search for a special quasirandom structure, and its relaxation to start DFT from (110 atoms): 2.7 min on 4 vCPUs (AMD EPYC).", "r²SCAN+SOC single point with band energies, 2 runs (11 atoms, 10 k-points, bands at 5 k-points): 11 to 14 s each on 4 vCPUs (Intel Xeon).", "HSE06 single point with unfolded bands (110 atoms, 1 k-point, bands at 5 k-points): 35 min on 16 vCPUs (Intel Xeon).", "Together these used 12 vCPU-hours.", "Its runs, timed or not, include those on its pure end members."]}}